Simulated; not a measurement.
{"formula": "Yb2Cr2C3", "space_group": "C2/m", "property": "surface energy and work function", "of": {"face": "(0 0 1)", "termination": "Yb, with C at 0.48 Å beneath it as cut"}, "method": {"name": "r²SCAN on a slab", "program": "dft", "known_error": "In our r²SCAN tests on four faces of Fe and Ni, work functions were 0.25 to 1.0 eV too low, and Fe's mean surface energy matched measurement; other magnets' are untested."}, "notes": ["The slab was started in the crystal's magnetic order, and no other was tried at the face.", "The surface stress is rough: in our test on one face of a metal, it went from 0.8 to 1.9 N/m with the mesh and the thickness.", "The moments are sizes, for each element's outermost atoms, however deep those lie. Each is within a sphere whose radius is about 0.4 of its atom's shortest bond, so a change in that bond at the face changes the value by that alone.", "The cut breaks 16.9 Yb–Yb (3.29 to 3.58 Å) and 11.3 Yb–C (2.45 Å) bonds per nm², for the two new faces together.", "The slab is bare and stoichiometric. A learned potential (PET-OMat) chose its cut and starting positions, from which r²SCAN relaxed it. A reconstruction may have been missed, and no other thickness was tried.", "The values leave out spin–orbit coupling.", "The remaining notes are on the crystal's structure and ground state.", "r²SCAN binds trivalent Yb too weakly, by about 0.6 eV for each Yb atom beyond its usual error, and divalent YbCl₂ by 0.4, in our tests against measurement. It also puts Yb's filled 4f levels too high, which narrows the gap of a compound of divalent Yb or closes it.", "r²SCAN can give a metal moments that are too large, or that the real one lacks, and can choose the wrong order."], "caution": "The crystal's structure or ground state is in some doubt; see the notes after the results.", "structure": {"cell": {"a": 10.198, "b": 3.473, "c": 5.482, "beta": 106.07}, "sites": [["Yb", "4i", 0.3975, 0, 0.6854], ["Cr", "4i", 0.1579, 0, 0.8957], ["C", "2a", 0, 0, 0], ["C", "4i", 0.3016, 0, 0.2229]], "relaxed_in": "r²SCAN", "starting_structure": "a calculated one from the Materials Project", "slab": {"atoms": 14, "thickness_A": 10.5, "surface_cell": {"a": 3.47, "b": 5.39, "gamma": 108.8}}}, "values": {"surface_energy_J_per_m2": 1.24, "work_function_eV": 2.24, "tensile_surface_stress_averaged_over_directions_N_per_m": 0.6, "outer_atoms_move_out_from_slab_middle_A": {"Yb": -0.02}, "moment_within_spheres_of_topmost_atoms_μB": {"Cr": 0.54}, "their_moment_within_spheres_in_the_crystal_μB": {"Cr": 0.7}}, "ground_state": {"method": "r²SCAN", "program": "dft", "energy_above_hull_meV_per_atom": 0, "magnetic_order": "antiferromagnetic", "kind_of_order_is_decided_in_this_method": false}, "notes_on_the_results": {"notes": ["The remaining notes are on the crystal's structure and ground state.", "The magnetic order is undecided, since the lowest states are too close to rank with confidence.", "Spin–orbit coupling takes the ground state's density of states at the Fermi level from 0.51 to 0.94 per eV per atom. So large a change may come from a sharp peak, and is then unreliable."]}, "run_times": {"this_property": ["The learned potential PET-OMat, first guess at the structure, which DFT may not use (14 atoms): 8 s on 4 vCPUs (AMD EPYC).", "The learned potential PET-OMat, screening and relaxations of candidate slabs, 4 runs: from 43 s (at most 111 atoms, 1 face) to 5.1 min (at most 96 atoms, 13 faces) on 16 vCPUs, summing to 8.8 min.", "r²SCAN relaxation in a fixed cell, 6 runs (spin-polarised, cell with vacuum): from 56 s (14 atoms, 121 k-points, 6 steps) to 23 min (84 atoms, 24 k-points, 10 steps) on 16 vCPUs, summing to 52 min.", "r²SCAN single point, 10 runs (spin-polarised): from 48 s (14 atoms, 1,280 k-points) to 13 min (84 atoms, 40 k-points, cell with vacuum) on 16 vCPUs, summing to 41 min.", "Together these used 27 vCPU-hours.", "These runs were for 5 cuts of its faces together."]}}